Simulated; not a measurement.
{"formula": "NiSeCl", "space_group": "Pmmn", "property": "electric field gradients and quadrupole couplings", "method": {"name": "r²SCAN+rVV10", "program": "our DFT code", "known_error": "In our tests on 74 crystals, none a known magnet or with a U, 83 quadrupole couplings lay typically 10% from the measured ones, but small ones can be far off, and in four salts with nearly degenerate d orbitals Fe's Mössbauer splittings were mostly 1.6 to 3 times too large."}, "notes": ["The gradients are for atoms at rest. Vzz is the tensor's principal value of largest size. A coupling is the size of eQVzz/h, for the isotope's tabulated quadrupole moment Q (Stone, IAEA, INDC(NDS)-0833, 2021).", "The gradient at Ni is less sure than the known error says. In our repeats of gradients over 0.3 × 10²¹ V/m² that passed our other checks, our DFT code's and VASP's sizes differed by over a quarter at 17 of 48 sites of Ni and 12 of 44 of Ir, against 4% of all others.", "The gradients are those of the magnetic state, whose order, uneven filling of the orbitals or slight distortion can give a site a gradient or an asymmetry that the structure's symmetry forbids. Where it makes a site's atoms differ, the largest is given. An NQR line leaves out the hyperfine field of that order, which would split it.", "The remaining notes are on the crystal's structure and ground state.", "Without a U, r²SCAN+rVV10 can turn an insulating oxide or halide with moments into a metal.", "r²SCAN+rVV10 can give a metal moments that are too large, or that the real one lacks, and can choose the wrong order."], "caution": "Some of these results are doubtful; see the notes after them.", "values": {"sites": {"Ni": {"Vzz_1e21_V_per_m2": -4.59, "asymmetry": 0.04, "isotope": "61Ni", "quadrupole_coupling_size_MHz": 18.0, "highest_NQR_line_MHz": 8.99}, "Se": {"Vzz_1e21_V_per_m2": 8.22, "asymmetry": 0.37}, "Cl": {"Vzz_1e21_V_per_m2": -14.5, "asymmetry": 0.07, "Vzz_axis": "along b", "isotope": "35Cl", "quadrupole_coupling_size_MHz": 28.7, "highest_NQR_line_MHz": 14.3}}}, "structure": {"origin_choice": 2, "cell": {"a": 3.309, "b": 5.08, "c": 6.843}, "sites": [["Ni", "2a", 0.25, 0.25, 0.1359], ["Se", "2b", 0.25, 0.75, 0.104], ["Cl", "2b", 0.25, 0.75, 0.6385]], "relaxed_in": "r²SCAN+rVV10", "starting_structure": "a calculated one, made by putting other elements into a structure from the Materials Project or the Crystallography Open Database and relaxing it with the learned potential PET-OMat"}, "ground_state": {"method": "r²SCAN+rVV10", "program": "our DFT code", "energy_above_hull_meV_per_atom": 117, "magnetic_order": "antiferromagnetic"}, "notes_on_the_results": {"notes": ["By Löwdin's projections, Cl's p orbital along the axis of Vzz holds 1.96 electrons, and the two across it 1.74 each on average. These counts move charge from anions to cations, so they compare only between sites with like neighbours, and to about 0.03 electron. In our tests such counts followed large changes of a gradient, but not always those of about 10%.", "At Ni and Se, a coarser mesh of k-points may change the gradient by up to a quarter, or by 0.04 × 10²¹ V/m² where it is small."]}, "run_times": {"this_property": ["Our DFT code, r²SCAN+rVV10 single point with electric field gradients, 2 runs (12 atoms, spin-polarised): 56 s (384 k-points) and 1.9 min (896 k-points) on 16 vCPUs (AMD EPYC).", "Our DFT code, r²SCAN+rVV10 single point (12 atoms, 384 k-points, spin-polarised): 75 s on 16 vCPUs (AMD EPYC).", "Together these used 66 vCPU-minutes."]}}